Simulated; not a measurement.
{"formula": "AgScSe2", "space_group": "P-3m1", "property": "point defect", "of": {"defect": "Ag on Sc's site"}, "method": {"name": "HSE06 supercell at one k-point, with the atoms held where r²SCAN left them after a search in PBEsol, and corrected for its size", "program": "VASP 6.6.1, with our DFT code for the band gap and the permittivities, our DFT code for the step to the valence-band top, and pydefect 0.10.1 for the correction", "known_error": "This sort of defect wasn't checked systematically, but donors' levels deeper than 0.1 eV were 0.3 eV from measured ones on average, and anion vacancies' 0.5 eV. Any check of this hybrid's levels against measurement, here or in the notes, used r²SCAN's step from the supercell's highest filled level to the valence-band top. None was repeated with the hybrid's own step, which is used here. That step is calculated in our DFT code, and is taken to be the same in VASP."}, "notes": ["Charges from 0 to −4 were calculated, in a supercell of 48 atoms whose images lie 10.2 Å apart. There, at one mean-value k-point, away from Γ, VASP relaxed 19 defect structures with PBEsol, and then, with r²SCAN, the best at each charge that the defect held. A relaxation stops, often at its first step in the second functional, once it is predicted to gain under 4 meV more in the first or 8 meV in the second, and that gain is counted. One that runs out of steps may have up to 50 meV left. The size correction (after Kumagai and Oba) uses a static permittivity of 16 to 27 by axis.", "Each charge's spin was chosen at a k-point that splits degenerate levels, and in PBEsol unless another came close there, so a higher one may be the true one. Only the nearest neighbours are listed, so longer bonds may be left out.", "The remaining notes are on the crystal's structure and ground state.", "r²SCAN puts Cu's and Ag's filled d levels too high, so such a compound's gap is typically 0.6 to 1.1 eV too narrow, and can close."], "caution": "Some of these results are doubtful; see the notes after them.", "values": {"host_band_gap_eV": 1.52, "stable_charges": [0, -1, -2], "further_charges_may_be_stable": true, "transition_levels": [{"charges": "0/-1", "above_valence_band_eV": null, "below_conduction_band_eV": null}, {"charges": "-1/-2", "above_valence_band_eV": null, "below_conduction_band_eV": null}]}, "structure": {"cell": {"a": 3.896, "c": 6.627}, "sites": [["Ag", "1a", 0, 0, 0], ["Sc", "1b", 0, 0, 0.5], ["Se", "2d", "1/3", "2/3", 0.2683]], "relaxed_in": "r²SCAN", "starting_structure": "a calculated one from the Materials Project"}, "ground_state": {"method": "r²SCAN", "program": "our DFT code", "energy_above_hull_meV_per_atom": 0, "magnetic_order": "none"}, "notes_on_the_results": {"notes": ["VASP then ran HSE06 on three of the defect's structures and on the perfect cell, with the atoms held. Those are the states that were stable in r²SCAN or might become so, with any other spin that lay lowest in PBEsol but that neither of the two could hold, and the hybrid hasn't tested any other charge. The valence-band top is the perfect cell's highest level, moved by HSE06's own step from its k-point to the true top, and the gap of 1.5 eV is HSE06's by our DFT code. The step from the perfect cell's highest filled level to the valence-band top is 0.46 eV, by two HSE06 runs in our DFT code on r²SCAN's structures: the perfect supercell at its one k-point, and the crystal's own cell on a k-mesh. Having only one k-point shifts that level, usually downwards through the exact exchange, and counting the step from it cancels that error.", "A carrier is widely spread in the hybrid. In so small a cell its exchange with itself and the size correction then make its level too deep, so that isn't settled. In our tests such acceptors came out 0.15 to 0.35 eV deeper than measured.", "As the Fermi level rises through the gap, the defect's charge goes from 0 to −1, then −2. (0/−1) isn't settled, and came out 0.05 eV above the valence-band top and 1.47 eV below the conduction-band bottom. (−1/−2) isn't settled, and came out 0.33 eV above the valence-band top and 1.19 eV below the conduction-band bottom. No positive state was found to be stable in the gap.", "Counting from the valence-band top, the study from r²SCAN's energies, in the same gap, has (0/−2) at 0.19 eV.", "At a charge of −2, it has 6 Se at 2.68 to 3.12 Å and 2 Ag at 3.02 to 3.32 Å, where Sc had 6 Se at 2.72 Å and 2 Ag at 3.31 Å, and lies 0.5 Å off the site. At a charge of −1, with one unpaired electron and 64% of the atoms' spin on one Ag and four Se, it has 6 Se at 2.76 to 2.99 Å and 2 Ag at 3.15 to 3.20 Å, where Sc had 6 Se at 2.72 Å and 2 Ag at 3.31 Å. At a charge of 0, with two unpaired electrons and 65% of the atoms' spin on one Ag and six Se, it has 6 Se at 2.77 to 2.81 Å and 2 Ag at 3.20 Å, where Sc had 6 Se at 2.72 Å and 2 Ag at 3.31 Å.", "At a charge of 0 and −1 a carrier has a wide orbital, which in so small a cell gains up to 0.13 eV too much by exchange with itself, so it may be bound that much less.", "Where Ag has a partly filled d or f shell, its levels are less sure, since its structures and spins come from semilocal functionals, and a hybrid too can misplace such a shell. No run was made at a positive charge, since the search stops where PBEsol shows no level of the defect's own for more holes, so such a state isn't ruled out."]}, "run_times": {"this_property": ["Our DFT code, r²SCAN single point (4 atoms, 144 k-points): 5 s on 4 vCPUs (AMD EPYC).", "Our DFT code, HSE06 single point with band energies (4 atoms, 196 k-points, bands at 3 k-points): 34 s on 16 vCPUs (AMD EPYC).", "Our DFT code, r²SCAN single point with band energies (4 atoms, 243 k-points, bands at 4 k-points): 5 s on 4 vCPUs (AMD EPYC).", "Our DFT code, r²SCAN DFPT Γ-point phonons, permittivity and Born charges with their ground state (4 atoms, 196 k-points, 405-point k-mesh for the density and further k-points of its own for the field's response): 72 s on 4 vCPUs (AMD EPYC).", "pydefect, finite-size charge corrections, 19 runs: 2 to 4 s each on 4 vCPUs (AMD EPYC), summing to 49 s.", "Our DFT code, HSE06 single point of the perfect supercell for the step to the valence-band top (48 atoms, 1 k-point): 26 s on 16 vCPUs (Intel Xeon).", "Our DFT code, HSE06 single point with band edges for the step to the valence-band top (4 atoms, 256 k-points): 13 s on 16 vCPUs (Intel Xeon).", "Its runs, timed or not, include those on the perfect crystal, and the semilocal search for the defect's structures."]}}